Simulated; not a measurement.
{"formula": "C14H9LaN2O10", "space_group": "P-1", "property": "orbital make-up of the electronic states", "method": {"name": "r²SCAN+rVV10, with Löwdin's projections of the states", "program": "our DFT code", "known_error": "In our tests on 61 crystals, our DFT code and VASP agreed within 0.05 eV on a centre and 1 point on a share nine times in ten, but another choice of orbitals often changes a share by 10 to 60% of itself, and typically moves a centre by 0.1 eV, or by 0.3 for an early metal's d and 0.7 for a metal's p."}, "notes": ["Our DFT code projects the states on free atoms' orbitals, made orthogonal by Löwdin's method, and our own script averages over energy, so counts and shares are approximate.", "A shell's centre is the mean energy of the middle 80% of its filled states, over all its element's atoms, and its marks are the means around their 10% and 90% points. Its count includes its share of the bonds, so a formally empty shell has one too.", "What a shell has below the lowest energy that is counted, as in the 2s bands of N, O and F, is left out, so its count can be short.", "Energies are from the valence-band top, and states are counted down to −12 eV. A shell may have gaps between its marks, so its centre is a mean and needn't be a level. Weight in a distant band can pull a mark far out, and the centre too.", "The shares of the highest filled and the lowest empty state are means over any states that are degenerate with them. Those within 0.3 eV can differ, since a flatter band nearby can outweigh that state.", "The rest of the states lies in shells that aren't named, such as most elements' outer s, or in no orbital, as between the atoms. Most metals' empty p shells aren't projected on, so their neighbours' counts and shares take in part of that weight.", "The d shell of La is wide enough to take in part of the neighbours' states, so its weight in the filled states can be too high.", "The f shell of La is empty in the free atom, so its count is mixed in from other states, and its weight in the filled states depends much on the projection.", "The remaining notes are on the crystal's structure and ground state.", "The gap in r²SCAN+rVV10 is typically 20 to 30% too narrow, by our tests."], "structure": {"cell": {"a": 6.971, "b": 9.957, "c": 11, "alpha": 71.28, "beta": 76.82, "gamma": 78.05}, "sites": [["N", "2i", 0.0573, 0.3073, 0.2428], ["N", "2i", 0.2684, 0.2601, 0.0254], ["H", "2i", 0.1341, 0.6515, 0.1008], ["H", "2i", 0.1894, 0.8982, 0.9295], ["H", "2i", 0.1791, 0.5466, 0.5198], ["H", "2i", 0.2691, 0.8334, 0.8122], ["H", "2i", 0.2695, 0.0321, 0.4818], ["H", "2i", 0.2945, 0.6132, 0.9305], ["H", "2i", 0.3359, 0.3678, 0.4753], ["H", "2i", 0.3982, 0.1493, 0.3794], ["H", "2i", 0.4729, 0.6984, 0.28], ["La", "2i", 0.152, 0.0276, 0.2324], ["C", "2i", 0.0289, 0.427, 0.7072], ["C", "2i", 0.0495, 0.6776, 0.6444], ["C", "2i", 0.0847, 0.5575, 0.1749], ["C", "2i", 0.0854, 0.2809, 0.6821], ["C", "2i", 0.0931, 0.5485, 0.6142], ["C", "2i", 0.127, 0.422, 0.1539], ["C", "2i", 0.1274, 0.8101, 0.5506], ["C", "2i", 0.2448, 0.3948, 0.032], ["C", "2i", 0.3206, 0.5035, 0.9269], ["C", "2i", 0.3646, 0.2305, 0.9153], ["C", "2i", 0.3664, 0.0806, 0.9113], ["C", "2i", 0.4254, 0.471, 0.8139], ["C", "2i", 0.4503, 0.3312, 0.8072], ["C", "2i", 0.499, 0.4094, 0.2979], ["O", "2i", -0.0017, 0.8196, 0.2348], ["O", "2i", 0.1201, 0.9115, 0.5987], ["O", "2i", 0.1529, 0.845, 0.8781], ["O", "2i", 0.1927, 0.8108, 0.4352], ["O", "2i", 0.2117, 0.2689, 0.5833], ["O", "2i", 0.25, 0.0057, 1.0013], ["O", "2i", 0.3232, 0.0728, 0.39], ["O", "2i", 0.4042, 0.4472, 0.401], ["O", "2i", 0.4715, 0.7129, 0.7116], ["O", "2i", 0.4797, 0.0392, 0.8208]], "relaxed_in": "r²SCAN+rVV10", "starting_structure": "a measured one from the Crystallography Open Database"}, "values": {"filled_shells": {"N 2p": {"electrons_per_atom": 3.5, "centre_eV": -3.65, "lower_mark_eV": -9.0, "upper_mark_eV": -1.0}, "H 1s": {"electrons_per_atom": 0.5, "centre_eV": -6.13, "lower_mark_eV": -9.6, "upper_mark_eV": -3.3}, "La 5d": {"electrons_per_atom": 1.1, "centre_eV": -3.22, "lower_mark_eV": -6.8, "upper_mark_eV": -0.7}, "La 4f": {"electrons_per_atom": 0.2, "centre_eV": -2.04, "lower_mark_eV": -5.9, "upper_mark_eV": -0.4}, "C 2p": {"electrons_per_atom": 2.4, "centre_eV": -5.07, "lower_mark_eV": -9.8, "upper_mark_eV": -1.1}, "O 2p": {"electrons_per_atom": 4.7, "centre_eV": -2.95, "lower_mark_eV": -7.0, "upper_mark_eV": -0.4}}, "shares_within_0.3_eV_of_the_valence_band_top_percent": {"O 2p": 71, "C 2p": 22, "N 2p": 3, "La 5d": 1, "the rest": 3}, "shares_within_0.3_eV_of_the_conduction_band_bottom_percent": {"C 2p": 56, "N 2p": 25, "O 2p": 13, "La 5d": 1, "the rest": 3}, "shares_of_the_highest_filled_state_percent": {"C 2p": 68, "O 2p": 24, "N 2p": 7, "the rest": 1}, "shares_of_the_lowest_empty_state_percent": {"C 2p": 54, "N 2p": 25, "O 2p": 15, "La 5d": 2, "the rest": 4}}, "ground_state": {"method": "r²SCAN+rVV10", "program": "our DFT code", "energy_above_hull_meV_per_atom": 161, "magnetic_order": "none"}, "run_times": {"this_property": ["Our DFT code, r²SCAN+rVV10 single point with density of states (72 atoms, 36 k-points, 324-point k-mesh for the density of states): 4.8 min on 16 vCPUs (AMD EPYC)."]}}